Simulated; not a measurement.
{"formula": "Hg3PI3", "space_group": "Pm", "property": "effective masses", "method": {"name": "r²SCAN+rVV10 without spin–orbit coupling or phonons, as the bare bands' conductivity masses, averaged over each edge's carriers at 300 K", "program": "The DFT code and BoltzTraP2 26.3.1", "known_error": "In our tests against HSE06 with spin–orbit coupling, r²SCAN's mean masses were 8% off for the electrons of 12 semiconductors and 13% off for the holes of nine, which were mostly too light."}, "notes": ["A carrier's mass is the harmonic mean over directions.", "The distance to the next band is the least at one k-point, among the states within 0.1 eV of the edge.", "Spin–orbit coupling on its heavy atoms can change the masses markedly.", "The remaining notes are on the crystal's structure and ground state.", "The gap in r²SCAN+rVV10 is typically 20 to 30% too narrow, by our tests.", "With spin–orbit coupling a gap in r²SCAN+rVV10 is usually too narrow, so it needn't be nearer the real one than the gap without."], "caution": "The crystal's structure or ground state is in some doubt; see the notes after the results.", "structure": {"cell": {"a": 7.391, "b": 4.534, "c": 7.206, "beta": 79.58}, "sites": [["Hg", "1a", 0, 0, 0], ["Hg", "1a", 0.5176, 0, 0.8834], ["Hg", "1b", 0.2249, 0.5, 0.6028], ["P", "1a", 0.2489, 0, 0.7306], ["I", "1a", 0.6607, 0, 0.221], ["I", "1b", 0.1922, 0.5, 0.2073], ["I", "1b", 0.7623, 0.5, 0.6959]], "relaxed_in": "r²SCAN+rVV10", "starting_structure": "a calculated one, made by putting other elements into a structure from the Materials Project or the Crystallography Open Database and relaxing it with the learned potential PET-OMat"}, "values": {"electron_mass_mₑ": 0.15, "electron_masses_by_direction_mₑ": {"along b": 0.087, "at 9° from c": 0.18, "at 9° from the normal to the bc plane": 0.37}, "electron_density_of_states_mass_mₑ": 0.17, "effective_density_of_conduction_states_at_300_K_per_cm3": 1.7e+18, "conduction_bottom_at": "Γ", "distance_to_the_next_conduction_band_eV": 0.8, "hole_mass_mₑ": 1.4, "hole_masses_by_direction_mₑ": {"along b": 0.8, "at 7° from c": 1.4, "at 7° from the normal to the bc plane": 3.8}, "hole_density_of_states_mass_mₑ": 2.2, "effective_density_of_valence_states_at_300_K_per_cm3": 8e+19, "valence_top_at": "Γ", "distance_to_the_next_valence_band_eV": 0.01}, "ground_state": {"method": "r²SCAN+rVV10", "program": "dft", "energy_above_hull_meV_per_atom": 47, "magnetic_order": "none"}, "notes_on_the_results": {"notes": ["The remaining notes are on the crystal's structure and ground state.", "The crystal's relaxation moved far from the starting structure."]}, "run_times": {"this_property": ["r²SCAN+rVV10 single point with band energies, 2 runs (7 atoms, 36 k-points): 5 s (bands at 1 k-point) and 13 s (bands at 66 k-points) on 4 vCPUs (AMD EPYC).", "r²SCAN+rVV10 single point with band energies, 5 runs (7 atoms, 36 k-points): from 21 s (bands at 279 k-points) to 35 s (bands at 126 k-points) on 16 vCPUs (Intel Xeon), summing to 2.3 min.", "BoltzTraP2, band interpolation and Boltzmann transport (7 atoms, 5 bands, 712 irreducible k-points): 22 s on 4 vCPUs (Intel Xeon).", "Together these used 39 vCPU-minutes."]}}